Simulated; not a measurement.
{"formula": "Fe3Ir", "space_group": "R-3m", "property": "magnetocrystalline anisotropy and orbital moments", "method": {"name": "r²SCAN with spin–orbit coupling, in the projected form, by second variation, summed by tetrahedra, without the spins' canting", "program": "dft", "known_error": "On 20 ferromagnetic metals in our tests, given their measured structures and orders, it had the measured easy direction for 16 and the anisotropy constant within a factor of two for 10, but another order can reverse its sign. r²SCAN has no unique form for spins that can tilt. On 60 random magnets with small cells, in the DFT code but with smearing, older PAW data and coarser k-meshes, the spin–orbit part in its multicollinear form, which we trust less, differed from the projected form's by a median of 21%, and had the other sign for 6."}, "notes": ["These values belong to the calculated collinear order, which may well not be the real one, and another order would have others.", "With so heavy an element, second variation can be a third off a self-consistent result.", "The anisotropy is for 0 K, and includes the dipolar energy. We haven't tested the orbital moments against measurements.", "The remaining notes are on the crystal's structure and ground state.", "r²SCAN puts the magnetic metals Cr, Fe and Co too low in energy beside many of their compounds, so one that has been made can seem unstable, most of all where that element is among its competing phases.", "The magnetic orders were compared without spin–orbit coupling, which is strong on Ir, and can change which is lowest.", "r²SCAN can give a metal moments that are too large, or that the real one lacks, and can choose the wrong order."], "values": {"anisotropy_constant_MJ_per_m3": -14.8, "anisotropy_energy_meV_per_magnetic_atom": -1.6, "easy_plane_at_right_angles_to": "c", "direction_is_clear_of_the_k_point_error": true, "field_that_turns_it_out_of_the_plane_T": 17, "spin_magnetisation_T": 2.16, "orbital_moments_μB": {"spins along c": {"Fe": 0.084, "Ir": 0.118}, "spins along a": {"Fe": 0.077, "Ir": 0.095}}}, "structure": {"cell": {"a": 8.215, "c": 2.633}, "sites": [["Fe", "9d", 0.5, 0, 0.5], ["Ir", "3b", 0, 0, 0.5]], "relaxed_in": "r²SCAN", "starting_structure": "a calculated one from the Alexandria database"}, "ground_state": {"method": "r²SCAN", "program": "dft", "energy_above_hull_meV_per_atom": 57, "magnetic_order": "ferromagnetic"}, "notes_on_the_results": {"notes": ["Spin–orbit coupling is added to the collinear state by second variation. In r²SCAN the spin moments within atomic spheres are Fe 3.01, Ir 0.84 μB. The magnetic atoms are taken to be those of Fe.", "The spins lie in the plane at right angles to c. Along c they cost 1.58 meV per magnetic atom more, so K = −14.81 MJ/m³, to within about 0.47 from the k-points and how they are summed.", "In meV per magnetic atom, the energy along a less that along c is made of −1.56 from spin–orbit coupling in second variation with smearing, −0.02 from removing the smearing and +0.01 from the dipolar fields between the atoms (without a sample's shape). Half the change in each element's spin–orbit energy is Fe +0.42, Ir −2.00. That splits what two elements cause together equally between them, and would add up to the first part if second order were exact.", "Orbital moments are means over a site's atoms, projected on orthogonalised (Löwdin) atomic orbitals, in second variation, and positive where parallel to the atom's spin.", "As a magnet it has no easy axis, and so no magnetic hardness.", "The dipolar part is summed over the spin density of the run without spin–orbit coupling. It leaves out each atom's field on itself, taking an atom to be all the points that lie nearest to it.", "In its projected form, r²SCAN sees the spin density only along the direction that is being tested, so a tilt of the spins away from that direction has no exchange field. Symmetry lets the spins cant when they lie along some of these directions. The projected form leaves out the energy of that canting, which can exceed the whole anisotropy, and reverse its sign.", "The finest k-mesh has 7,168 points. The directions' energies are summed on it by tetrahedra, which have no smearing but converge more slowly with the k-mesh. The density, the spin and orbital moments and the elements' shares have a Gaussian smearing of 0.1 eV. The PAW data and the cutoff, of 627 eV, are the defaults of the DFT code.", "The remaining notes are on the crystal's structure and ground state.", "The crystal lies 57 meV per atom above another structure of this formula, one built by analogy with a form of Fe₃Co, in space group P4/mmm."]}, "run_times": {"this_property": ["r²SCAN single point (4 atoms, 896 k-points, spin-polarised): 13 s on 4 vCPUs (Intel Xeon).", "NumPy and SciPy, dipolar sum over the spin density: 2 s on 4 vCPUs (Intel Xeon).", "r²SCAN single point with force-theorem magnetic anisotropy, continued from the converged state (4 atoms, 896 k-points, 7,168-point k-mesh for the non-self-consistent bands, spin-polarised): 1.9 min on 4 vCPUs (Intel Xeon).", "Together these used 8.5 vCPU-minutes."]}}